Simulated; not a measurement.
{"formula": "Ti5V7", "space_group": "P-3m1", "property": "magnetic moments under pressure", "method": {"name": "r²SCAN, from cells of slightly less and more volume with the shape and atoms relaxed, at 0 K", "program": "dft", "known_error": "In our tests of r²SCAN on three strongly magnetic metals, the net moment's fall with pressure was within 12% of the measured one in two of them, but three times too small in YFe₂, and in 29 crystals whose d ln m/d ln V was 1 or more, another meta-GGA found no magnetic order in half, and typically differed by a factor of two in the rest."}, "notes": ["The remaining notes are on the crystal's structure and ground state.", "r²SCAN can give a metal moments that are too large, or that the real one lacks, and can choose the wrong order."], "caution": "The crystal's structure or ground state is in some doubt; see the notes after the results.", "values": {"log_moment_slope_with_log_volume": 5.11, "hydrostatic_bulk_modulus_GPa": 116}, "structure": {"cell": {"a": 5.054, "c": 8.339}, "sites": [["Ti", "1a", 0, 0, 0], ["Ti", "2d", "1/3", "2/3", 0.0608], ["Ti", "2d", "1/3", "2/3", 0.4406], ["V", "1b", 0, 0, 0.5], ["V", "6i", 0.1729, 0.8271, 0.742]], "relaxed_in": "r²SCAN", "starting_structure": "a guess, made by putting other elements into another crystal's structure, and relaxing or resizing it with learned potentials"}, "ground_state": {"method": "r²SCAN", "program": "dft", "energy_above_hull_meV_per_atom": 129, "magnetic_order": "antiferromagnetic", "kind_of_order_is_decided_in_this_method": false}, "notes_on_the_results": {"notes": ["With 2% less and more volume (steps of 0.02 in ln V), and the shape and atoms relaxed, in the same magnetic order, the pressure changes by +2.40 and −2.25 GPa, which is a bulk modulus of 116 GPa. Each 1% of volume changes a by 0.32% and c by 0.36%.", "The integral of the spin density's size, which is 0.71 μB per atom, changes by −10.42% when squeezed and by +10.01% when stretched, so d ln m/d ln V is 5.11.", "The remaining notes are on the crystal's structure and ground state.", "The magnetic order is undecided, since the lowest states are too close to rank with confidence.", "In its magnetic order, a distortion strains the crystal by up to 1.0% and shifts atoms by up to 0.02 Å, which is averaged out in the structure that is given."]}, "run_times": {"this_property": ["r²SCAN relaxation in a fixed cell, 7 runs (24 atoms, 240 k-points, spin-polarised): from 2.9 min to 9.6 min (both of those: 4 steps) on 16 vCPUs, summing to 37 min."]}}